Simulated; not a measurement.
{"formula": "ScZr3Sn2C2", "space_group": "P3m1", "property": "orbital make-up of the electronic states", "method": {"name": "r²SCAN, with Löwdin's projections of the states", "program": "our DFT code", "known_error": "In our tests on 61 crystals, our DFT code and VASP agreed within 0.05 eV on a centre and 1 point on a share nine times in ten, but another choice of orbitals often changes a share by 10 to 60% of itself, and typically moves a centre by 0.1 eV, or by 0.3 for an early metal's d and 0.7 for a metal's p."}, "notes": ["Our DFT code projects the states on free atoms' orbitals, made orthogonal by Löwdin's method, and our own script averages over energy, so counts and shares are approximate.", "A shell's centre is the mean energy of the middle 80% of its filled states, over all its element's atoms, and its marks are the means around their 10% and 90% points. Its count includes its share of the bonds, so a formally empty shell has one too.", "Energies are from the Fermi level, and states are counted down to −17 eV. A shell may have gaps between its marks, so its centre is a mean and needn't be a level. Weight in a distant band can pull a mark far out, and the centre too.", "Densities of states are of both spins, and are converged to about 5%, except beside narrow peaks and in dips. Those at the Fermi level are averaged over about 0.1 eV, so beside a steep edge they take in its tail.", "The rest of the states lies in shells that aren't named, such as most elements' outer s, or in no orbital, as between the atoms. Most metals' empty p shells aren't projected on, so their neighbours' counts and shares take in part of that weight.", "The d shell of Sc is wide enough to take in part of the neighbours' states, so its weight in the filled states and at the Fermi level can be too high.", "These states are calculated without spin–orbit coupling, which would split Sn 5p."], "structure": {"cell": {"a": 3.377, "c": 14.667}, "sites": [["Sc", "1a", 0, 0, 0], ["Zr", "1a", 0, 0, 0.3337], ["Zr", "1b", "1/3", "2/3", 0.5029], ["Zr", "1b", "1/3", "2/3", 0.833], ["Sn", "1a", 0, 0, 0.6684], ["Sn", "1b", "1/3", "2/3", 0.1674], ["C", "1c", "2/3", "1/3", 0.418], ["C", "1c", "2/3", "1/3", 0.9161]], "relaxed_in": "r²SCAN", "starting_structure": "a calculated one from the Open Quantum Materials Database"}, "values": {"filled_shells": {"Sc 3d": {"electrons_per_atom": 1.8, "centre_eV": -2.17, "lower_mark_eV": null, "upper_mark_eV": -0.4}, "Zr 4d": {"electrons_per_atom": 2.9, "centre_eV": null, "lower_mark_eV": null, "upper_mark_eV": -0.6}, "Sn 5s": {"electrons_per_atom": 1.5, "centre_eV": -7.47, "lower_mark_eV": -9.7, "upper_mark_eV": -3.6}, "Sn 5p": {"electrons_per_atom": 2.8, "centre_eV": -2.8, "lower_mark_eV": null, "upper_mark_eV": -1.2}, "C 2p": {"electrons_per_atom": 3.3, "centre_eV": -3.09, "lower_mark_eV": -4.4, "upper_mark_eV": -2.0}}, "states_at_the_fermi_level_per_eV_per_atom": 0.36, "mean_states_per_eV_per_atom_in_ranges_from_the_fermi_level": {"−1.5 to 0 eV": 0.31, "−0.3 to 0 eV": 0.36, "0 to 0.3 eV": 0.32, "0 to 1.5 eV": 0.44}, "shares_at_the_fermi_level_percent": {"Zr 4d": 61, "Sn 5p": 15, "Sc 3d": 14, "C 2p": 4, "Sn 5s": 1, "the rest": 5}, "states_at_the_fermi_level_per_eV_per_atom_of_its_element": {"Sc 3d": 0.38, "Zr 4d": 0.58, "Sn 5s": 0.021, "Sn 5p": 0.22, "C 2p": 0.061}}, "ground_state": {"method": "r²SCAN", "program": "our DFT code", "energy_above_hull_meV_per_atom": 24, "magnetic_order": "none"}, "notes_on_the_results": {"notes": ["Part of Zr 4d lies far down, among the s bands, which pull its lower mark down to −7.5 eV, and can pull its centre too, which comes out at −2.73 eV, so neither is given as a value.", "Part of Sc 3d lies far down, among the s bands, which pull its lower mark down to −7.0 eV, so that isn't given as a value.", "Part of Sn 5p lies far down, among the s bands, which pull its lower mark down to −6.6 eV, so that isn't given as a value.", "Within 1.5 eV of the Fermi level the density of states, per eV and atom and averaged over about 0.1 eV, is highest (0.58) at +1.40 eV. Within 1.5 eV of the Fermi level it is lowest (0.21) at −0.95 eV."]}, "run_times": {"this_property": ["Our DFT code, r²SCAN single point with density of states (8 atoms, 432 k-points, 2,420-point k-mesh for the density of states): 21 s on 16 vCPUs (AMD EPYC)."]}}